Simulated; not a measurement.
{"formula": "YNi2B2C", "space_group": "I4/mmm", "property": "the elastic constants, and the bulk, shear and Young's moduli", "method": {"name": "small strains, starting from the crystal as relaxed in revPBE+D3", "program": "our DFT code", "run_in": "revPBE+D3", "as_run": ["Our DFT code strained the relaxed crystal, in revPBE+D3."], "in_general": "The cell is strained slightly along each independent direction, its atoms are relaxed, and the elastic constants are read from the stresses, in the ground state's own method and magnetic order. The moduli are Hill's means for a dense polycrystal at 0 K. They say how a perfect crystal gives at first, and nothing of when it yields or breaks. Our DFT code, VASP or ABINIT gives the forces and stresses, and our own scripts fit the constants to them. Outside our DFT code they also relax the atoms, and they correct VASP's stress for its cutoff."}, "notes": ["Our DFT code strained the relaxed crystal, in revPBE+D3."], "values": {"bulk_modulus_in_GPa": 196, "shear_modulus_in_GPa": 80, "Young's_modulus_in_GPa": 211}, "structure": {"cell": {"a": 3.5, "c": 10.306}, "sites": [["Y", "2a", 0, 0, 0], ["Ni", "4d", 0, 0.5, 0.25], ["B", "4e", 0, 0, 0.3558], ["C", "2b", 0, 0, 0.5]], "relaxed_in": "revPBE+D3", "starting_structure": "a calculated one from the Materials Project"}, "notes_on_the_results": {"notes": ["Elastic constants in GPa (atoms relaxed under strains of about 2%, x along a and y in the plane of a and b): C₁₁ = 295, C₁₂ = 151, C₁₃ = 146, C₃₃ = 287, C₄₄ = 64.4, C₆₆ = 145.", "A polycrystal, by Hill's mean: bulk modulus 196 GPa, shear modulus 80.0 GPa, Young's modulus 211 GPa, Poisson's ratio 0.32."]}, "run_times": {"this_calculation": ["Our DFT code, revPBE+D3 relaxation in a fixed cell for the elastic constants, 4 runs (6 atoms, 19×19×19 k-mesh): from 26 s (4 steps) to 2.4 min (5 steps) on 16 vCPUs, summing to 4.9 min."]}}